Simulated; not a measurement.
{"formula": "SrTa2V2O11", "space_group": "Cm", "property": "spontaneous polarisation and its reversal", "method": {"name": "r²SCAN, by the Berry phase along a path from a relaxed non-polar structure, at 0 K", "program": "The DFT code, with our own scripts for that structure, the path, the branch and the barrier", "known_error": "In our tests on 22 ferroelectric phases, the polarisation at 0 K was typically 28% from the one measured at finite temperature and usually too high, by half or more in all five with barriers under 5 meV per atom. At worst it was 6.6 times the measured one in SrBi₂Ta₂O₉ and 3.5 times in Sn₂P₂S₆, or 1.9 and 2.3 times other published values, which we took up only after seeing those misses. No measurement tests the barrier or the field."}, "notes": ["The polarisation is the change from the reference, a non-polar structure halfway to the reversed crystal, on the one branch that the Berry phase follows over 6 points of a path from there to the crystal, which are interpolated and not relaxed. It is the charge that this route carries, and one that moves other atoms, or turns whole molecules, can give another size or the opposite sign.", "The components add as vectors along the cell's oblique axes, and so aren't projections.", "The reference was relaxed with its symmetry held, and is given with its own axes, origin and order of sites.", "The shifts of the crystal's sites run from the reference to the crystal, and are measured from the mean of the O atoms.", "The reference is the top of the path. Another route could be easier.", "The ideal field comes from the path's steepest slope of the energy against the polarisation, with the whole crystal turning over at once. Real crystals switch at far lower fields, by moving the walls between domains, if they don't break down first.", "The values leave out spin–orbit coupling.", "The remaining notes are on the crystal's structure and ground state.", "In our tests on thirteen oxides of pentavalent V, the gap in r²SCAN was from 13% narrower than the measured one to 30% wider, and more often wider."], "values": {"spontaneous_polarisation_μC_per_cm2": 5.4, "switching_barrier_upper_bound_meV_per_atom": 6.1, "polar_well_depth_upper_bound_meV_per_atom": 6.1, "ideal_switching_field_upper_bound_MV_per_cm": 18.8, "its_components_along_the_axes_μC_per_cm2": {"a": 5.5, "c": 0.4}, "quanta_between_branches_μC_per_cm2": {"a": 64.3, "c": 64.2}, "shifts_along_the_polarisation_Å": {"Sr": 0.38, "Ta1": -0.04, "Ta2": -0.04, "V1": 0.1, "V2": 0.07, "O1": 0.22, "O2": -0.21, "O3": -0.24, "O4": 0.18, "O5": -0.22, "O6": -0.2, "O7": 0.17, "O8": 0.16}, "reference_band_gap_eV": 3.09, "reference_energy_above_the_crystal_meV_per_atom": 6.1, "reference_structure": {"space_group": "R-3m", "cell": {"a": 5.545, "c": 27.019}, "sites": [["Sr", "3a", 0, 0, 0], ["Ta", "6c", 0, 0, 0.129], ["V", "6c", 0, 0, 0.3932], ["O", "6c", 0, 0, 0.3328], ["O", "9d", 0.5, 0, 0.5], ["O", "18h", 0.1605, 0.8395, 0.0788]]}}, "structure": {"cell": {"a": 9.527, "b": 5.549, "c": 9.515, "beta": 109.22}, "sites": [["Sr", "2a", 0, 0, 0], ["Ta", "2a", 0.0858, 0, 0.3892], ["Ta", "2a", 0.8266, 0, 0.6119], ["V", "2a", 0.3655, 0, 0.1852], ["V", "2a", 0.5732, 0, 0.8155], ["O", "2a", 0.2313, 0, 0.2701], ["O", "2a", 0.2725, 0, 1.0066], ["O", "2a", 0.5996, 0, -0.0059], ["O", "2a", 0.746, 0, 0.7882], ["O", "2a", 0.9288, 0, 0.4705], ["O", "4b", 0.1932, 0.2504, 0.5154], ["O", "4b", 0.4742, 0.2597, 0.2267], ["O", "4b", 0.4739, 0.2594, 0.7453]], "relaxed_in": "r²SCAN", "starting_structure": "a calculated one from the Open Quantum Materials Database"}, "ground_state": {"method": "r²SCAN", "program": "dft", "energy_above_hull_meV_per_atom": 0, "magnetic_order": "none"}, "notes_on_the_results": {"notes": ["The path has a gap at every point that was calculated."]}, "run_times": {"this_property": ["r²SCAN relaxation (16 atoms, 32 k-points, 10 steps): 68 s on 4 vCPUs (Intel Xeon 6975P-C).", "r²SCAN single point (16 atoms, 196 k-points): 12 s on 4 vCPUs (AMD EPYC).", "r²SCAN single point with band energies, 2 runs (16 atoms, 32 k-points): 7 s (bands at 6 k-points) and 30 s (bands at 35 k-points) on 4 vCPUs.", "r²SCAN single point with Berry-phase polarisation, 6 runs (16 atoms, 5×5×5 k-mesh): 23 to 66 s each on 4 vCPUs (AMD EPYC), summing to 5.8 min.", "Together these used 31 vCPU-minutes."]}}